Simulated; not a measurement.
{"formula": "Rb2ThMo3O12", "space_group": "C2/c", "property": "Bader charges", "method": {"name": "r²SCAN, with Bader's analysis of the density", "program": "our DFT code", "known_error": "In our tests on over 100 crystals, our DFT code's and VASP's mean charges of an element differed by 0.01 e in the median, and by about 0.3 e at most, in perchlorates, where our DFT code's match a calculation with all the electrons."}, "notes": ["Sites are numbered by element in the order of the structure's list, and are given only where an element's atoms differ by 0.05 e or more.", "A Bader charge is not an oxidation state: in a salt it's usually smaller, and in an alloy it also counts how the atoms share the space.", "Our own script averages the atoms' charges, and gives any maximum of the density on a bond between two like atoms of a non-metal or metalloid to those atoms.", "The values leave out spin–orbit coupling.", "The remaining notes are on the crystal's structure and ground state.", "In a wide-gap oxide of Ti, V, Nb, Ta, Mo or W, the gap in r²SCAN is typically 0 to 15% below the measured edge of absorption, by our tests."], "structure": {"cell": {"a": 18.274, "b": 12.514, "c": 5.38, "beta": 104.75}, "sites": [["Rb", "8f", 0.1676, 0.122, 0.4299], ["Th", "4e", 0, 0.3754, 0.25], ["Mo", "4e", 0, 0.8476, 0.25], ["Mo", "8f", 0.1518, 0.3958, 0.8938], ["O", "8f", 0.0392, 0.2338, 0.5345], ["O", "8f", 0.0713, 0.4603, 0.6476], ["O", "8f", 0.0723, 0.072, 0.9211], ["O", "8f", 0.1056, 0.3203, 0.0951], ["O", "8f", 0.2017, 0.3071, 0.7581], ["O", "8f", 0.2148, 0.4777, 0.1068]], "relaxed_in": "r²SCAN", "starting_structure": "a measured one from the Crystallography Open Database"}, "values": {"mean_charges_e": {"Rb": 0.9, "Th": 2.89, "Mo": 2.72, "O": -1.07}, "charges_of_unlike_sites_e": {"O1": -1.16, "O2": -1.25, "O3": -0.98, "O4": -1.12, "O5": -0.93, "O6": -0.99}, "mean_basin_volumes_Å3": {"Rb": 25.9, "Th": 17.1, "Mo": 10.3, "O": 16.4}}, "ground_state": {"method": "r²SCAN", "program": "our DFT code", "energy_above_hull_meV_per_atom": 0, "magnetic_order": "none"}, "run_times": {"this_property": ["Our DFT code, r²SCAN single point with Bader charges (36 atoms, 60 k-points): 22 s on 16 vCPUs (AMD EPYC)."]}}